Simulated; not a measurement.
{"property": "capture of carriers at a defect's level", "host": "wurtzite AlN", "formula": "AlN", "space_group": "P6_3mc", "defect": "Ge on a site of Al next to an interstitial N", "symbol": "Ge_Al–N_i", "level": "(+1/0)", "method": "Every value is calculated by DFT, and not measured, in our plane-wave PAW DFT code. Each is under its method's name: the screened hybrid HSE06; DD-r²SCAN, which is r²SCAN with a share of 1/ε∞ = 0.236 of unscreened exact exchange; the middle-range hybrid HISS; or plain r²SCAN, whose gap is too narrow. The cell has 160 sites, on r²SCAN's lattice, with one mean-value k-point and smooth cutoffs centred on 480 eV (HSE06 and HISS) and 510 eV (DD-r²SCAN and r²SCAN). Each charge's start came from a search of many sites, shapes and spins in r²SCAN and HSE06, on an earlier build. HSE06 relaxed those starts. To find two states that a downhill path joins, one charge's structure is then given the other charge and relaxed. Each method relaxed both states at those spins, and followed each along the line through the minima, with closed shells kept unpolarised. Lower electronic states were searched for at both minima's structures, and not at the other points. The points take a looser SCF tolerance than the default, which moved a test's energy by under 0.2 meV. Where the carrier leaves its orbital on the defect, the difference of the two curves is extended as a straight line. Levels have Kumagai and Oba's correction (Phys. Rev. B 89, 195205), and count from that method's own band edges. The ions beyond the cell are added, as a second vibration that a point charge displaces, to the relaxation energies, Huang–Rhys factors, light, barriers and cross-sections. Cross-sections follow Alkauskas, Yan and Van de Walle (Phys. Rev. B 90, 075202), on each method's anharmonic curves. All take HSE06's electron–phonon coupling with the bands within 26 meV of the edge, uncorrected for the cell's charge, and a point charge's Sommerfeld factor at HSE06's harmonic mean mass. That analysis is by our own code. There is no spin–orbit coupling, dispersion term, vibrational entropy or narrowing of the gap by vibrations.", "lab_check": {"result": "This kind missed most of the marks that were set before it was compared with measurements. Only its levels passed. The figures are HSE06's, mostly for Si, Ge and GaN, and no gate oxide or silicon nitride was checked.", "levels": "Passed in HSE06 and DD-r²SCAN, and missed in the other two. 55 of 57 were found, and missed by 0.13 eV on average (10% of the gap), and by up to 0.67. DD-r²SCAN's missed by 0.13, HISS's by 0.18 and r²SCAN's by 0.28. Differences within a host missed by 0.14 eV, which is 90% of their mean size, though those over 0.2 eV had the right sign in 93% of pairs. The only three in oxides (Ga₂O₃ and ZnO) were all about 0.4 eV too shallow (34 to 71% of their depth). HSE06's gaps of GaN and AlN are 8% too narrow, and the other hybrids' 5 to 16% too wide. Oxides' gaps may be further off.", "relaxation_energies": "Missed. 20 were too large by 0.17 eV on average (53% of the measured mean), as an offset and not a factor, and the other hybrids' were larger still. In GaN about 0.07 eV of that comes from how the measured ones are defined. Changes within a host were good to 28%, and those over 0.1 eV had the right sign in 96% of pairs. Ten phonon energies were 37% too low, largely as they leave out the ions beyond the cell.", "light": "Missed. All 16 energies were too low, by 0.45 eV on average (17%; DD-r²SCAN's missed by 12% and HISS's by 11%) and by up to 1.3 in ZnO, though changes over 0.2 eV within a host all had the right sign. Ten widths in GaN were within 11% on average, but their order was unreliable.", "cross_sections": "Missed badly. 30 of 44 got a value. The 16 that release under three times their relaxation energy were off by a median factor of 10, and by up to 10⁵. The other 14 were off by a median factor of about 6,000, and by up to 10¹⁰ or more, nearly all too low, as were all 7 at attractive centres.", "barriers": "Missed. The cross-sections' own had a value for only 11, which missed by 0.02 eV on average, or as much as their size. Of the 16 classical barriers on the curves, 8 were under 0.1 eV, and the rest were 0.12 to 2.3 eV. So a high barrier or a small cross-section here doesn't show that the real capture is slow."}, "known_error": "A random sample, of 69 levels of 25 defects, was repeated in HSE06 in a cell about twice as large, at one k-point. In gaps over 2 eV the levels moved by 0.3% of the gap on average, the relaxation energies by 1.5% of their mean and the barriers by 5% of theirs. In narrower gaps those were 1.3%, 7% and 27%, the last mostly in a few cases. Cross-sections typically moved under twofold, but at worst by over 10⁵ (in Ge). By the later, fuller set of those repeats, about one in nine distances between the minima, and one in seven Huang–Rhys factors, moved by 10% or more. Searching 26 crossings in all coordinates changed their barriers by about 20% of their mean, and lowered 5 by over 0.1 eV. In a small cell, VASP's HSE06 repeated 172 sums of the two relaxation energies to 0.3% of their mean in the wider gaps, and to 0.5% in the narrower. In one more it ended in another electronic state, and was 55% higher. A barrier that rests on an extended curve is rough. Searching 61 defects again, with three times the random moves, found a lower state at 7 of their 183 stable charges (4%).", "definitions": "Q is the mass-weighted distance along the straight line from the higher charge's minimum (x = 0) to the lower's (x = 1). A charge's relaxation energy is its energy at the other's structure above its own minimum. Its phonon energy is from the cell's curvature along Q about that minimum, and its Huang–Rhys factor counts the phonons in its relaxation. A barrier on the curves is the least classical energy at which the two states meet, with the carrier at its band's edge. Tunnelling or a crossing off the line can make a real activation energy far lower, and a repulsive centre's field adds to it. Marcus's is (released − λ)²/4λ, for the mean relaxation energy λ, where the two are within twofold. A capture is inverted if it releases more than the final charge's relaxation energy. Light's energies are vertical ones, between the level and that band's edge. They're given where they lie in the gap and both charges keep the carrier on the defect, and don't show that it glows. A width is at half height, for a Gaussian. It takes one vibration along the line for all those in the cell, and so is narrower than they would give wherever soft and stiff ones both take part. A cross-section is for direct capture by many phonons alone, into one final structure, and is the coefficient over √(3kT/m), with the density-of-states mass. It leaves out capture through excited or hydrogen-like states, other vibrations, Auger capture and light, so a real one can be far larger. The carrier is taken to be in its band, though many oxides trap holes by themselves. A host's atom between the sites, with an empty site beside it, has sometimes just swung aside by about 1 Å, with its bonds whole. A small v is a vacancy.", "notes_with_values_in_HSE06_unless_they_name_another_method": ["Some of these results are doubtful; see the notes after them."], "band_gap_eV": {"HSE06": 5.59, "DD-r²SCAN": 6.65, "HISS": 6.62, "r²SCAN": 4.91}, "level_above_valence_band_eV": {"HSE06": 1.81, "DD-r²SCAN": 2.31, "HISS": 2.25, "r²SCAN": 1.27}, "distance_between_the_minima_u½Å": {"HSE06": 1.19, "DD-r²SCAN": 1.2, "HISS": 1.2, "r²SCAN": 1.16}, "longest_move_of_an_atom_Å": {"HSE06": 0.1, "DD-r²SCAN": 0.11, "HISS": 0.11, "r²SCAN": 0.1}, "part_of_each_relaxation_energy_from_ions_beyond_the_cell_eV": 0.2, "states": [{"charge": 1, "net_spin_μB": 1, "structure_in_HSE06": "One Ge lies 0.41 Å from a 4-fold site of Al, with 4 N at 1.79 to 1.87 Å. One N lies 0.85 Å from a 4-fold site of N, with 1 N at 1.34 Å, 1 Ge at 1.79 Å and 3 Al at 2.13 to 2.22 Å. Those two atoms are 1.79 Å apart.", "relaxation_energy_eV": {"HSE06": 1.01, "DD-r²SCAN": 1.08, "HISS": 1.14, "r²SCAN": 0.91}, "phonon_energy_meV": {"HSE06": 71, "DD-r²SCAN": 73, "HISS": 75, "r²SCAN": 69}, "Huang_Rhys_factor": {"HSE06": 13.0, "DD-r²SCAN": 14.0, "HISS": 14.0, "r²SCAN": 12.0}}, {"charge": 0, "net_spin_μB": 0, "structure_in_HSE06": "One Ge lies 0.36 Å from a 4-fold site of Al, with 4 N at 1.74 to 1.88 Å. One N lies 0.93 Å from a 4-fold site of N, with 1 N at 1.46 Å, 1 Ge at 1.74 Å and 3 Al at 2.04 to 2.12 Å. Those two atoms are 1.74 Å apart.", "relaxation_energy_eV": {"HSE06": 1.07, "DD-r²SCAN": 1.14, "HISS": 1.17, "r²SCAN": 1.02}, "phonon_energy_meV": {"HSE06": 73, "DD-r²SCAN": 74, "HISS": 76, "r²SCAN": 72}, "Huang_Rhys_factor": {"HSE06": 14.0, "DD-r²SCAN": 14.0, "HISS": 15.0, "r²SCAN": 13.0}}], "electron_capture": {"reaction": "Ge_Al–N_i(+1) + e⁻ → Ge_Al–N_i(0)", "centre": "attractive", "energy_released_eV": {"HSE06": 3.78, "DD-r²SCAN": 4.34, "HISS": 4.37, "r²SCAN": 3.63}, "barrier_on_the_curves_eV": {"DD-r²SCAN": "over 2.5"}, "Marcus's_barrier_eV": {"HSE06": 1.79, "DD-r²SCAN": 2.36, "HISS": 2.23, "r²SCAN": 1.85}, "emitted_light_eV": {"HSE06": 2.7, "DD-r²SCAN": 3.21, "HISS": 3.19, "r²SCAN": 2.62}, "its_width_at_0_K_eV": {"HSE06": 0.69, "DD-r²SCAN": 0.71, "HISS": 0.73, "r²SCAN": 0.67}, "absorbed_light_that_frees_the_carrier_eV": {"HSE06": 4.79, "DD-r²SCAN": 5.42, "HISS": 5.5, "r²SCAN": 4.54}, "doubts_on_the_cross_section": "In HSE06 the capture releases over three times its relaxation energy, where one vibration gives far too little, and other routes usually take over. An attractive centre often captures much faster through its hydrogen-like states.", "direct_multiphonon_cross_section_at_300_K_cm²": {"HSE06": "under 1e-24", "DD-r²SCAN": "under 1e-24", "HISS": "under 1e-24", "r²SCAN": "under 1e-24"}, "in_HSE06": {"coupling_eV_per_u½Å": 0.0086, "coupling_taken_at": "Ge_Al–N_i(0)", "Sommerfeld_factor_at_300_K": 11.0}}, "hole_capture": {"reaction": "Ge_Al–N_i(0) + h⁺ → Ge_Al–N_i(+1)", "centre": "neutral", "energy_released_eV": {"HSE06": 1.81, "DD-r²SCAN": 2.31, "HISS": 2.25, "r²SCAN": 1.27}, "barrier_on_the_curves_eV": {"r²SCAN": 0.05}, "Marcus's_barrier_eV": {"HSE06": 0.14, "DD-r²SCAN": 0.32, "HISS": 0.26, "r²SCAN": 0.02}, "emitted_light_eV": {"HSE06": 0.8, "DD-r²SCAN": 1.22, "HISS": 1.11, "r²SCAN": 0.36}, "its_width_at_0_K_eV": {"HSE06": 0.64, "DD-r²SCAN": 0.67, "HISS": 0.7}, "absorbed_light_that_frees_the_carrier_eV": {"HSE06": 2.89, "DD-r²SCAN": 3.44, "HISS": 3.43, "r²SCAN": 2.29}, "doubts_on_the_cross_section": "The coupling along the line is very weak, as it is where symmetry forbids it, so other vibrations, or a band just past the edge, may carry the capture.", "direct_multiphonon_cross_section_at_300_K_cm²": {"HSE06": 4.3e-20, "DD-r²SCAN": 1.5e-21, "HISS": 6.4e-21, "r²SCAN": 4.5e-19}, "its_range_among_the_hybrids_in_decades": 1.5, "in_HSE06": {"coupling_eV_per_u½Å": 0.0005, "coupling_taken_at": "Ge_Al–N_i(+1)", "Sommerfeld_factor_at_300_K": 1.0, "coefficient_at_300_K_cm³_per_s": 4e-13, "cross_section_cm²": {"150 K": 5e-20, "450 K": 4.9e-20}, "its_activation_energy_near_300_K_eV": 0.0}}, "agreement_between_methods": {"the_level_lies": {"in the gap's lower half": "HSE06, DD-r²SCAN, HISS and r²SCAN"}, "the_lower_barrier_on_the_curves_is": {"the hole's": "HSE06, DD-r²SCAN, HISS and r²SCAN"}, "the_electron's_capture_is": {"inverted": "HSE06, DD-r²SCAN, HISS and r²SCAN"}, "the_hole's_capture_is": {"inverted": "HSE06, DD-r²SCAN, HISS and r²SCAN"}, "range_of_λ_among_the_hybrids_as_percent_of_its_mean": 10}, "atoms_in_HSE06": {"orbital_that_takes_the_carrier": "By Löwdin's projections at x = 0.5 and one k-point, which can make like atoms differ, it has 42% on N1 (mostly p) and 32% on N2 (mostly p), and 2% on the half of the atoms that is furthest from the defect.", "bonds_and_near_distances_that_change_most_Å_from_+1_to_0": ["Al2–N1 2.180 → 2.038", "N2–N1 1.341 → 1.455", "N2–Al1 1.984 → 1.871", "Al3–N1 2.220 → 2.120", "N2–Al3 1.949 → 1.855", "Al1–N1 2.135 → 2.046"], "columns": "atom | place at x = 0, in Å from the defect's middle | move to x = 1, in Å | moments at x = 0 and 1, in μB | Bader charges likewise", "nearest_atoms": ["N1 | -0.78 -0.44 0.01 | 0.00 -0.01 0.08 | 0.40 0.00 | -1.07 -1.44", "Ge1 | 0.78 0.44 -0.01 | -0.04 -0.03 0.01 | 0.03 0.00 | 2.09 2.10", "N2 | -1.48 -0.91 -1.03 | -0.07 -0.03 -0.01 | 0.31 0.00 | -1.31 -1.63", "N3 | 0.54 2.10 -0.76 | 0.01 -0.01 0.00 | 0.01 0.00 | -2.19 -2.21", "N4 | 2.08 -0.62 -0.76 | 0.00 0.01 0.00 | 0.01 0.00 | -2.19 -2.21", "N5 | 0.63 0.34 1.85 | 0.02 0.01 0.03 | 0.00 0.00 | -2.19 -2.20", "Al1 | -2.80 0.25 -0.12 | 0.10 -0.03 -0.02 | 0.04 0.00 | 2.49 2.50", "Al2 | -1.07 -0.64 2.16 | 0.00 0.00 -0.06 | 0.01 0.00 | 2.50 2.50", "Al3 | -1.17 -2.62 -0.14 | 0.03 0.10 -0.01 | 0.03 0.00 | 2.49 2.50"]}, "curves_in_HSE06": {"columns": "x | Q in u½Å | the cell's energy in eV above its own minimum, of Ge_Al–N_i(+1) | of Ge_Al–N_i(0). Brackets mark a point that the curve leaves out, as one charge's electrons are changing their state there or before it, and a dash one that wasn't obtained.", "points": ["-1.67 | -1.98 | 2.613 | 6.202", "-1.24 | -1.47 | 1.410 | 4.373", "-0.82 | -0.98 | 0.609 | 2.900", "-0.41 | -0.48 | 0.146 | 1.729", "0.00 | 0.00 | 0.000 | 0.875", "0.25 | 0.30 | 0.053 | 0.494", "0.50 | 0.59 | 0.210 | 0.220", "0.75 | 0.89 | 0.465 | 0.055", "1.00 | 1.19 | 0.815 | 0.000", "1.40 | 1.66 | 1.550 | 0.142", "1.82 | 2.15 | 2.519 | 0.604", "2.24 | 2.65 | (3.427) | 1.405", "2.68 | 3.17 | – | 2.605"]}, "host_crystal": {"primitive_cell_Å": ["3.1071 0.0000 0.0000", "-1.5536 2.6908 0.0000", "0.0000 0.0000 4.9789"], "supercell_matrix": [[-4, 0, 0], [1, -2, 2], [2, 5, 0]], "nearest_image_Å": 12.4, "means_over_directions_in_r²SCAN": {"optical_permittivity": 4.24, "static_permittivity": 8.23, "mean_longitudinal_optical_phonon_meV": 113}, "masses_of_one_band_and_valley_in_HSE06": {"electron": {"density_of_states": 0.3, "harmonic_mean": 0.3}, "hole": {"density_of_states": 1.6, "harmonic_mean": 0.64}}}, "notes_on_the_results": {"notes_with_values_in_HSE06_unless_they_name_another_method": ["This Ge_Al–N_i(+1) lies 0.10 eV above the lowest that was found at that charge, and so is metastable. The level between the two charges' lowest states is at 1.91 eV from the valence band's edge."]}, "run_times": ["HSE06 relaxation and search for lower electronic states in our DFT code, 4 runs (161 atoms): 15 to 26 s each on one H100.", "HSE06 in our DFT code: both charges' relaxations, the points of both curves, and the searches for lower electronic states (161 atoms): 137 s on one H100.", "HSE06 relaxation of the perfect supercell, and band edges in the primitive cell, in our DFT code (160 atoms): 16 s on one H200.", "HSE06 electron–phonon couplings with the band edges in our DFT code (161 atoms): 90 s on one H100.", "DD-r²SCAN in our DFT code: both charges' relaxations, the points of both curves, and the searches for lower electronic states (161 atoms): 148 s on one H100.", "DD-r²SCAN relaxation of the perfect supercell, and band edges in the primitive cell, in our DFT code (160 atoms): 17 s on one H200.", "HISS in our DFT code: both charges' relaxations, the points of both curves, and the searches for lower electronic states (161 atoms): 177 s on one H100.", "HISS relaxation of the perfect supercell, and band edges in the primitive cell, in our DFT code (160 atoms): 34 s on one H200.", "r²SCAN in our DFT code: both charges' relaxations, the points of both curves, and the searches for lower electronic states (161 atoms): 493 s on 32 vCPUs (AMD EPYC 9755).", "r²SCAN relaxation of the perfect supercell, and band edges in the primitive cell, in our DFT code (160 atoms): 12 s on one H200."]}